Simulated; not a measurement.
{"material": "amorphous SiO₂/largely crystalline HfO₂ with an oxide layer of 75% Ta and 25% Pm", "family": "dipole layers between amorphous silica and largely crystalline hafnia", "design": {"dopant": "Pm", "codopant": "Ta", "share": 75}, "added_cations_1e14_per_cm2": {"Pm": 1.81, "Ta": 5.44}, "method": "Learned potentials made this structure. NEP89 quenched the two films, and PET-MAD relaxed them, and then, with every mass set to 25 u, melted the middle of the stack at 5000 K, held it at 3200 K for 4.5 ps, cooled it to 1400 K in 9 ps and then to 100 K, and relaxed it. r²SCAN in our DFT code at 500 eV (PAW, Γ point, dipole correction) then relaxed it for up to 12 steps, towards 0.12 eV/Å. Atoms tagged 0 stayed where the potentials put them, and those tagged 2 moved as one body. The undoped stacks' and crystalline oxides' values were calculated beforehand in our DFT code, with the same PAW files. A threshold shift is the vacuum step of a blank, which is the same stack with a layer of HfO₂, less this stack's. The learned potential is poor for open 4f shells, so it melted La in place of Pm, and only the DFT relaxation tells the two apart. There Pm is trivalent, with its 4f electrons held in the core, so their levels are left out of the gap.", "check_against_measurements": "This method missed its check: for six elements, differences between mean shifts were 0.32 V off, where 0.25 was allowed and predicting no change gives 0.44. That supports a large change's direction, and not its size. The other quantities are unchecked. No measured shift was compared for Pm.", "limits": "There is no silicon channel, gate metal or fixed charge, and the layer was put at the interface by hand. The potentials have no explicit long-range electrostatics. PET-MAD's energies favour large dipoles more than r²SCAN's do, so it probably exaggerates differences between layers. The slab's free faces can set its gap. The melt's height is fixed by an assumed volume for each oxide, which the added thickness mostly repeats.", "note": "This is one small glass. Its step scatters from glass to glass by 0.6 to 1.2 V, depending on the layer, so only the mean of many is a prediction. A state's shares are as our DFT code divides it among the atoms, and another division would give other shares.", "caution": "Some of these results are doubtful; see the notes after them.", "zero_of_the_shifts": "The blank only adds HfO₂ to HfO₂, which should shift nothing, yet its vacuum step lies 0.26 ± 0.05 V from that of the stack with no layer, for an unknown cause. So the zero of these shifts is unsure by about that much, and those from the blank were mostly more negative than the measured ones. This layer's mean shift is negative from the blank and positive from the stack with no layer, so the calculation doesn't show which way it moves a threshold.", "threshold_shift_of_all_cells_V": {"mean": -0.23, "standard_error": 0.068, "cells": 128, "mean_from_the_stack_with_no_layer": 0.035}, "r2SCAN": {"vacuum_step_hafnia_less_silica_eV": -1.372, "slab_gap_eV": 3.748, "highest_filled_state_shares": {"Si": 0.0, "O": 0.95, "Hf": 0.04, "Pm": 0.01, "Ta": 0.0}, "lowest_empty_state_shares": {"Si": 0.01, "O": 0.36, "Hf": 0.02, "Pm": 0.0, "Ta": 0.61}, "threshold_shift_V": -0.46, "largest_force_left_eV_per_angstrom": 0.115, "dopants": {"Pm": {"effective_coordination_number": 6.43, "oxygen_bond_angstrom": 2.395, "share_of_its_oxygens_on_Si": 0.0, "share_of_its_oxygens_on_Hf": 0.85}, "Ta": {"effective_coordination_number": 4.99, "oxygen_bond_angstrom": 1.931, "share_of_its_oxygens_on_Si": 0.39, "share_of_its_oxygens_on_Hf": 0.35}}, "Si_O_Si_bridges": 41, "oxygens_on_one_Si": 14, "O_O_bonds": 0}, "structure_from_the_learned_potentials": {"cell_angstrom": [10.5, 10.5, 30.0], "elements": "Si O O O O Si O Si O O O O O O O O Si O O O O Si Si O Si Si Si Si O O O O O O O O O Si O O O Si Si O O O Si O Si Si Si Si O O Si O O O O O O O Si Si O O Si Si O Si O O Hf O O O Hf O O Hf O Hf Hf Hf O O O Hf Hf Hf O O O O O O O O O O O Hf O Hf Hf O O O Hf Hf O Hf O Hf O O O O O Hf Hf O O O O O Hf O O O O Hf Hf O Hf O O O O O O O Hf Hf O Pm Pm O O O O O O O Ta Ta O O O O O Ta O O Ta O O Ta O Ta", "tags": "11111001100110100000000001110111011111111100100110011011011010110000000121211111112121121212121212212222112111111121222221222111221221112222122211111111111111111111111111", "positions_angstrom": [[1.663, 9.263, 11.16], [3.126, 4.978, 14.772], [7.612, 7.257, 14.148], [0.688, 8.107, 10.622], [4.382, 0.468, 10.443], [8.188, 0.898, 6.928], [1.486, 5.811, 5.28], [5.379, 1.479, 11.264], [9.202, 4.899, 13.627], [5.612, 6.841, 7.276], [10.018, 4.666, 8.539], [8.065, 2.963, 9.786], [0.643, 10.292, 18.003], [2.063, 1.444, 7.9], [8.524, 9.338, 10.641], [3.98, 1.221, 5.951], [5.26, 0.381, 6.522], [0.76, 6.857, 7.595], [5.217, 0.581, 8.122], [10.128, 4.132, 6.032], [8.543, 2.496, 7.255], [6.962, 6.324, 8.075], [1.515, 7.2, 6.189], [6.756, 0.891, 6.116], [4.861, 9.972, 9.23], [0.756, 6.555, 11.079], [9.447, 2.381, 10.46], [6.052, 7.503, 14.477], [9.312, 0.175, 5.954], [5.612, 2.986, 10.62], [7.526, 4.627, 11.655], [5.474, 3.546, 14.267], [3.102, 7.544, 6.402], [9.735, 6.134, 11.382], [4.766, 1.573, 12.756], [3.152, 8.552, 11.339], [6.18, 9.238, 9.765], [2.819, 1.112, 16.189], [1.636, 10.476, 10.121], [10.411, 1.784, 9.3], [6.538, 5.279, 9.326], [4.644, 4.927, 14.162], [1.259, 4.335, 5.993], [4.125, 8.691, 8.537], [1.469, 5.707, 9.895], [7.865, 5.227, 7.209], [2.407, 1.551, 6.269], [9.942, 9.75, 15.506], [9.104, 4.784, 12.026], [0.943, 5.465, 8.416], [9.067, 4.085, 7.288], [7.695, 9.162, 9.25], [6.155, 0.933, 15.028], [0.387, 9.993, 7.819], [8.198, 0.016, 11.737], [9.052, 7.38, 16.556], [1.448, 0.438, 5.573], [9.306, 1.166, 11.512], [3.726, 1.918, 15.128], [7.754, 7.709, 8.507], [10.005, 3.586, 11.392], [8.077, 10.421, 8.274], [6.878, 3.989, 10.297], [5.079, 1.949, 14.295], [0.643, 8.482, 5.636], [5.111, 9.277, 6.197], [0.287, 9.986, 6.196], [4.492, 8.036, 7.08], [2.027, 2.975, 5.536], [0.948, 0.635, 8.82], [1.867, 4.512, 7.496], [3.853, 4.513, 19.091], [8.46, 9.757, 23.182], [1.84, 0.215, 15.222], [4.579, 9.75, 24.668], [6.019, 8.631, 18.485], [10.013, 0.942, 20.63], [6.974, 2.661, 17.112], [6.004, 9.764, 20.876], [7.349, 2.538, 19.222], [6.809, 0.764, 11.402], [4.817, 8.093, 20.602], [0.625, 0.996, 24.279], [2.197, 9.716, 19.276], [7.345, 1.008, 22.899], [6.816, 4.486, 19.206], [7.73, 10.155, 16.941], [5.877, 1.003, 24.292], [5.15, 4.623, 20.569], [3.217, 6.241, 23.188], [3.435, 9.756, 21.082], [1.77, 9.743, 24.706], [8.68, 0.909, 19.12], [4.579, 6.245, 24.67], [3.604, 6.244, 21.044], [1.772, 6.241, 24.707], [3.399, 8.088, 19.137], [7.025, 6.257, 24.72], [1.774, 2.742, 24.706], [8.743, 6.432, 20.921], [4.629, 4.501, 22.705], [0.628, 7.994, 24.283], [4.626, 0.998, 22.707], [0.626, 4.494, 24.282], [2.455, 2.903, 19.08], [1.226, 9.692, 12.674], [4.582, 2.753, 24.662], [1.22, 8.113, 16.217], [8.201, 0.34, 15.109], [10.086, 7.904, 20.618], [5.457, 6.066, 14.994], [4.711, 1.008, 20.617], [3.459, 2.747, 21.026], [2.398, 6.207, 19.327], [9.872, 1.008, 22.695], [0.836, 2.273, 20.121], [9.877, 8.002, 22.7], [4.63, 7.993, 22.71], [9.83, 9.757, 24.653], [5.876, 4.503, 24.294], [8.463, 6.257, 23.188], [5.85, 8.518, 15.697], [7.348, 8.005, 22.902], [7.025, 2.755, 24.714], [7.022, 9.755, 24.712], [8.702, 9.693, 21.092], [5.678, 9.993, 16.968], [8.874, 8.401, 18.877], [2.099, 0.994, 22.891], [9.831, 6.252, 24.661], [3.744, 10.458, 16.896], [8.461, 2.758, 23.184], [3.215, 9.744, 23.189], [0.752, 9.751, 20.655], [7.451, 9.841, 19.448], [2.213, 2.207, 17.191], [9.874, 4.505, 22.699], [2.103, 7.992, 22.898], [7.347, 4.51, 22.904], [2.099, 4.493, 22.893], [5.956, 2.658, 20.697], [9.833, 2.753, 24.655], [5.878, 8.001, 24.297], [3.215, 2.745, 23.184], [3.243, 0.934, 19.228], [10.056, 4.483, 20.348], [7.244, 6.52, 18.213], [4.414, 5.541, 12.648], [6.039, 0.834, 18.839], [2.764, 6.194, 17.257], [8.668, 2.615, 21.005], [0.946, 6.439, 20.762], [8.233, 10.075, 13.278], [8.01, 5.147, 16.069], [1.99, 6.256, 15.658], [3.503, 7.244, 12.668], [1.805, 6.377, 12.29], [5.985, 6.535, 20.253], [10.397, 7.587, 14.021], [2.662, 7.784, 14.32], [9.058, 2.102, 15.26], [10.231, 8.756, 17.388], [0.33, 5.465, 15.73], [5.194, 8.024, 13.204], [8.494, 3.411, 16.515], [0.82, 7.812, 18.713], [9.164, 3.504, 18.233], [9.179, 6.415, 14.833], [1.308, 4.566, 18.888], [1.006, 9.192, 14.506]]}, "structure_after_r2SCAN": {"cell_angstrom": [10.5, 10.5, 30.0], "elements": "Si O O O O Si O Si O O O O O O O O Si O O O O Si Si O Si Si Si Si O O O O O O O O O Si O O O Si Si O O O Si O Si Si Si Si O O Si O O O O O O O Si Si O O Si Si O Si O O Hf O O O Hf O O Hf O Hf Hf Hf O O O Hf Hf Hf O O O O O O O O O O O Hf O Hf Hf O O O Hf Hf O Hf O Hf O O O O O Hf Hf O O O O O Hf O O O O Hf Hf O Hf O O O O O O O Hf Hf O Pm Pm O O O O O O O Ta Ta O O O O O Ta O O Ta O O Ta O Ta", "tags": "11111001100110100000000001110111011111111100100110011011011010110000000121211111112121121212121212212222112111111121222221222111221221112222122211111111111111111111111111", "positions_angstrom": [[1.696, 9.282, 11.148], [3.178, 5.127, 14.722], [7.682, 7.418, 14.186], [0.716, 8.128, 10.614], [4.409, 0.491, 10.443], [8.188, 0.898, 6.928], [1.486, 5.811, 5.28], [5.408, 1.501, 11.262], [9.202, 5.005, 13.669], [5.612, 6.841, 7.276], [10.018, 4.666, 8.539], [8.102, 3.002, 9.798], [0.766, 10.452, 17.968], [2.063, 1.444, 7.9], [8.514, 9.346, 10.663], [3.98, 1.221, 5.951], [5.26, 0.381, 6.522], [0.76, 6.857, 7.595], [5.217, 0.581, 8.122], [10.128, 4.132, 6.032], [8.543, 2.496, 7.255], [6.962, 6.324, 8.075], [1.515, 7.2, 6.189], [6.756, 0.891, 6.116], [4.861, 9.972, 9.23], [0.798, 6.58, 11.086], [9.48, 2.415, 10.475], [6.102, 7.623, 14.462], [9.312, 0.175, 5.954], [5.645, 3.012, 10.628], [7.558, 4.662, 11.669], [5.51, 3.65, 14.212], [3.102, 7.544, 6.402], [9.782, 6.158, 11.406], [4.821, 1.612, 12.762], [3.196, 8.592, 11.293], [6.179, 9.234, 9.761], [2.898, 1.223, 16.196], [1.664, 10.489, 10.105], [10.434, 1.809, 9.304], [6.555, 5.294, 9.336], [4.7, 5.037, 14.114], [1.259, 4.335, 5.993], [4.125, 8.691, 8.537], [1.479, 5.715, 9.892], [7.865, 5.227, 7.209], [2.407, 1.551, 6.269], [10.013, 9.882, 15.502], [9.129, 4.83, 12.068], [0.943, 5.465, 8.416], [9.067, 4.085, 7.288], [7.699, 9.164, 9.261], [6.246, 1.094, 15.033], [0.387, 9.993, 7.819], [8.219, 0.049, 11.746], [9.148, 7.516, 16.611], [1.448, 0.438, 5.573], [9.342, 1.179, 11.497], [3.798, 2.027, 15.131], [7.754, 7.709, 8.507], [10.013, 3.607, 11.445], [8.077, 10.421, 8.274], [6.908, 4.016, 10.316], [5.141, 2.053, 14.283], [0.643, 8.482, 5.636], [5.111, 9.277, 6.197], [0.287, 9.986, 6.196], [4.492, 8.036, 7.08], [2.027, 2.975, 5.536], [0.948, 0.635, 8.82], [1.867, 4.512, 7.496], [3.905, 4.677, 19.067], [8.542, 9.919, 23.167], [1.934, 0.313, 15.219], [4.661, 9.912, 24.653], [6.194, 8.708, 18.518], [10.106, 1.121, 20.622], [7.153, 2.807, 17.138], [6.093, 9.92, 20.878], [7.438, 2.738, 19.253], [6.839, 0.788, 11.372], [4.922, 8.239, 20.585], [0.707, 1.158, 24.264], [2.324, 9.876, 19.241], [7.427, 1.17, 22.884], [6.783, 4.633, 19.186], [7.778, 10.3, 16.933], [5.959, 1.165, 24.277], [5.193, 4.761, 20.562], [3.299, 6.403, 23.173], [3.521, 9.899, 21.058], [1.852, 9.905, 24.691], [8.784, 1.103, 19.111], [4.661, 6.407, 24.654], [3.68, 6.409, 21.022], [1.854, 6.403, 24.691], [3.521, 8.245, 19.094], [7.106, 6.419, 24.705], [1.856, 2.904, 24.69], [8.863, 6.564, 20.593], [4.711, 4.663, 22.689], [0.709, 8.156, 24.268], [4.707, 1.16, 22.692], [0.708, 4.656, 24.267], [2.536, 3.068, 19.055], [1.271, 9.744, 12.654], [4.664, 2.915, 24.646], [1.314, 8.248, 16.211], [8.28, 0.527, 15.132], [10.242, 8.079, 20.581], [5.531, 6.168, 14.929], [4.813, 1.165, 20.607], [3.56, 2.937, 21.003], [2.478, 6.366, 19.297], [9.954, 1.17, 22.68], [0.928, 2.465, 20.138], [9.959, 8.164, 22.684], [4.712, 8.155, 22.695], [9.912, 9.919, 24.638], [5.958, 4.665, 24.279], [8.544, 6.419, 23.172], [5.85, 8.646, 15.669], [7.429, 8.167, 22.887], [7.107, 2.916, 24.699], [7.104, 9.917, 24.696], [8.797, 9.871, 21.088], [5.759, 10.054, 16.99], [9.03, 8.654, 18.883], [2.18, 1.155, 22.876], [9.913, 6.414, 24.646], [3.826, 10.584, 16.929], [8.542, 2.92, 23.168], [3.297, 9.906, 23.174], [0.844, 9.931, 20.604], [7.555, 10.026, 19.451], [2.281, 2.33, 17.183], [9.956, 4.667, 22.683], [2.185, 8.154, 22.883], [7.429, 4.672, 22.888], [2.181, 4.655, 22.878], [6.054, 2.806, 20.733], [9.915, 2.915, 24.64], [5.96, 8.163, 24.282], [3.297, 2.907, 23.169], [3.338, 1.108, 19.236], [10.233, 4.615, 20.378], [7.53, 6.651, 18.517], [4.48, 5.634, 12.593], [6.135, 0.988, 18.853], [2.819, 6.32, 17.214], [8.777, 2.82, 20.999], [1.045, 6.581, 20.778], [8.271, 10.199, 13.313], [8.062, 5.313, 16.154], [2.016, 6.37, 15.633], [3.562, 7.325, 12.654], [1.858, 6.442, 12.293], [6.102, 6.674, 20.38], [10.487, 7.653, 14.081], [2.722, 7.897, 14.293], [9.186, 2.256, 15.329], [10.333, 8.921, 17.371], [0.366, 5.544, 15.773], [5.249, 8.129, 13.178], [8.66, 3.608, 16.577], [0.937, 7.965, 18.713], [9.233, 3.807, 18.346], [9.209, 6.53, 14.892], [1.381, 4.731, 18.878], [1.077, 9.305, 14.501]]}, "notes_on_the_results": {"known_limit": "Where our DFT code holds a lanthanide's 4f shell in the core, it uses pslibrary's PAW files with an added f projector. That projector was set by agreement with VASP, so a repeat in VASP isn't wholly independent. "}, "run_times": ["melt and quench of 2 cells with the learned potential PET-MAD, 64 runs (170 atoms): 2,063 to 6,745 s each on 4 vCPUs (AMD EPYC, Intel Xeon).", "r²SCAN relaxation in our DFT code, 128 runs (170 atoms): 132 to 729 s each on 16 vCPUs (AMD EPYC, Intel Xeon).", "HSE06 single point in our DFT code, 4 runs (170 atoms): 686 to 1,830 s each on 16 vCPUs (AMD EPYC, Intel Xeon)."]}